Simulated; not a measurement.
{"formula": "CoCrSbO6", "space_group": "P4_2nm", "property": "effective masses", "method": {"name": "r²SCAN+U without spin–orbit coupling or phonons, as the bare bands' conductivity masses, averaged over each edge's carriers at 300 K", "program": "The DFT code and BoltzTraP2 26.3.1"}, "notes": ["A carrier's mass is the harmonic mean over directions.", "The distance to the next band is the least at one k-point, among the states within 0.1 eV of the edge.", "The moments are held in their order, which a real crystal may have lost at 300 K. Another order, even of nearly the same energy, can halve or double a heavy mass.", "Values are capped at 50 mₑ. A heavier mass is only rough, and the interpolation's noise can make it far too light.", "These masses can depend strongly on the U, and with the same U two codes differed by a quarter in one of our tests. Real carriers in such a crystal may hop as small polarons, which are left out.", "The remaining notes are on the crystal's structure and ground state.", "r²SCAN+U can choose the wrong magnetic order, or give one to a crystal that really has none."], "caution": "Some of these results are doubtful; see the notes after them.", "structure": {"cell": {"a": 4.482, "c": 8.942}, "sites": [["Co", "2a", 0, 0, 0], ["Cr", "2a", 0, 0, 0.3331], ["Sb", "2a", 0, 0, 0.6657], ["O", "4c", 0.1886, 0.1886, 0.1666], ["O", "4c", 0.1995, 0.1995, 0.8372], ["O", "4c", 0.1979, 0.1979, 0.4956]], "relaxed_in": "r²SCAN+U (U = 2.3 eV on Co and 1 eV on Cr)", "starting_structure": "a calculated one from the Alexandria database"}, "values": {"electron_mass_mₑ": 8.7, "electron_masses_by_direction_mₑ": {"in the ab plane": 5.9, "along c": "over 50"}, "electron_density_of_states_mass_mₑ": 12, "effective_density_of_conduction_states_at_300_K_per_cm3": 1.1e+21, "distance_to_the_next_conduction_band_of_its_spin_eV": 0.0, "hole_mass_mₑ": 8.9, "hole_masses_by_direction_mₑ": {"in the ab plane": 7.1, "along c": 18}, "hole_density_of_states_mass_mₑ": 13, "effective_density_of_valence_states_at_300_K_per_cm3": 1.1e+21, "distance_to_the_next_valence_band_of_its_spin_eV": 0.0}, "ground_state": {"method": "r²SCAN+U", "program": "dft", "energy_above_hull_meV_per_atom": 54, "magnetic_order": "antiferromagnetic"}, "notes_on_the_results": {"notes": ["Electrons: 5.87 mₑ in the ab plane and 230 along c, with a harmonic mean of 8.69. Their density-of-states mass, with all bands and valleys, is 12.2 mₑ. Two bands of one spin meet at the edge, to within 5 meV.", "The gap of these bands, 0.72 eV, is well under HSE06's, 2.21, but HSE06 can overstate the gaps of such compounds, so either may be the nearer.", "The magnetic cell is twice as large as the crystal's primitive cell. That folds the bands, so the next band can be the same one, brought from another wavevector.", "The remaining notes are on the crystal's structure and ground state.", "In our tests on oxides of tetravalent or pentavalent Cr, so narrow a gap in r²SCAN with a U was typically a quarter of HSE06's. So it may be several times too narrow, though the only one that we could set against measurement was too wide."], "on_the_method": {"known_error": "We have no test on magnets or on bands as narrow as its electrons' and holes', whose masses depend strongly on the functional and the U, and whose real carriers often hop as small polarons."}}, "run_times": {"this_property": ["r²SCAN+U single point with band energies, 8 runs (36 atoms, 144 k-points, spin-polarised): from 29 s (bands at 2 k-points) to 3.2 min (bands at 190 k-points) on 16 vCPUs (AMD EPYC), summing to 15 min.", "BoltzTraP2, band interpolation and Boltzmann transport (36 atoms, 16 bands, 201 irreducible k-points): 9 s on 4 vCPUs (AMD EPYC).", "Together these used 4.1 vCPU-hours."]}}